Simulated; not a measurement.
{"formula": "HgBeS2", "space_group": "Pna2_1", "property": "point defect", "of": {"defect": "Be vacancy"}, "method": {"name": "HSE06 supercell at one k-point, with the atoms held where r²SCAN left them after a search in PBEsol, and corrected for its size", "program": "VASP 6.6.1, with our DFT code for the band gap and the permittivities, and pydefect 0.10.1 for the correction"}, "notes": ["Charges from +4 to −2 were calculated, in a supercell of 64 atoms whose images lie 11.8 Å apart. There, at one mean-value k-point, away from Γ, VASP relaxed 45 defect structures with PBEsol, and then, with r²SCAN, the best at each charge that the defect held. A relaxation stops, often at its first step in the second functional, once it is predicted to gain under 4 meV more in the first or 8 meV in the second, and that gain is counted. One that runs out of steps may have up to 50 meV left. The size correction (after Kumagai and Oba) uses a static permittivity of 12.7 to 13.5 by axis.", "VASP then ran HSE06 on six of the defect's structures and on the perfect cell, with the atoms held. Those are the states that were stable in r²SCAN or might become so, and the hybrid hasn't tested any other charge. The valence-band top is the perfect cell's highest level, moved by r²SCAN's step from its k-point to the true top, and the gap of 2.6 eV is HSE06's by our DFT code. These values leave out spin–orbit coupling, which hardly changes the ground state's gap.", "At a charge of 0 or above, the vacancy's holes can bond the anions around it in many ways. So further starting structures brought those anions together, or moved one towards the empty site. The most promising new structures, if any, were also relaxed in r²SCAN, and count where it finds them clearly lower. A still lower one isn't ruled out.", "Only the nearest neighbours are listed, so longer bonds may be left out.", "The remaining notes are on the crystal's structure and ground state.", "The gap in r²SCAN is typically 20 to 30% too narrow, by our tests."], "caution": "Some of these results are doubtful; see the notes after them.", "values": {"host_band_gap_eV": 2.58, "stable_charges": null, "transition_levels": [{"charges": "+4/+2", "above_valence_band_eV": null, "below_conduction_band_eV": null}, {"charges": "+2/0", "above_valence_band_eV": 0.77, "below_conduction_band_eV": 1.8}, {"charges": "0/-2", "above_valence_band_eV": 1.11, "below_conduction_band_eV": 1.46}]}, "structure": {"cell": {"a": 6.446, "b": 7.65, "c": 6.249}, "sites": [["Hg", "4a", 0.0867, 0.1249, 0], ["Be", "4a", 0.0701, 0.6254, 0.0065], ["S", "4a", 0.0507, 0.5936, 0.6683], ["S", "4a", 0.1122, 0.1553, 0.5956]], "relaxed_in": "r²SCAN", "starting_structure": "a calculated one from the Alexandria database"}, "ground_state": {"method": "r²SCAN", "program": "our DFT code", "energy_above_hull_meV_per_atom": 44, "magnetic_order": "none"}, "notes_on_the_results": {"notes": ["As the Fermi level rises through the gap, the defect's charge seems to go from +4 to +2, then 0, then −2. (+4/+2) isn't settled: at a charge of +3, no state was found that holds its electron, but with a calculated band mass of 0.26 free-electron masses that would be bound too tightly for a hydrogen-like model. Whatever that state's energy, the charges +4 and +2 cross 0.31 eV above the valence-band top and 2.27 eV below the conduction-band bottom. The charge of +2 may not be stable at all, since the state at a charge of +3 may lie lower. (+2/0) lies 0.77 eV above the valence-band top and 1.80 eV below the conduction-band bottom. It takes more than one electron at once, and there the charge +1 lies at most 0.77 eV higher (which is what a free hole adds to the charge of 0), so the size of any negative U isn't known. (0/−2) lies 1.11 eV above the valence-band top and 1.46 eV below the conduction-band bottom. It takes more than one electron at once (negative U), and there the charge −1 lies 0.47 eV higher.", "Counting from the valence-band top, the study from r²SCAN's energies, in the same gap, has (+4/+2) unsettled at 0.25 eV; (+2/0) at 0.69 eV; (0/−2) at 1.09 eV.", "At a charge of −2, its 4 nearest S (at first 2.11 to 2.13 Å away) move about 0.05 Å outwards. At a charge of 0, one S atom nearby moves 1.1 Å, and then has 1 S at 2.08 Å. At a charge of +2, one S atom nearby moves 1.7 Å towards the site, and then has 2 S at 2.06 to 2.10 Å. At a charge of +4, one S atom nearby moves 1.7 Å towards the site, and then has 2 S at 1.99 to 2.07 Å, while one other S atom moves 1.7 Å towards the site, and 4 atoms have between them formed 3 S–S bonds of 1.99 to 2.09 Å.", "HSE06 often makes so wide a gap too narrow, by a few tenths of an eV or, in the widest, by over 2 eV, so levels may lie further from one edge or both than is given, and one just inside the true gap may be missed."], "on_the_method": {"known_error": "This sort of defect wasn't checked systematically, but donors' levels deeper than 0.1 eV were 0.3 eV from measured ones on average, and anion vacancies' 0.5 eV."}}, "run_times": {"this_property": ["Our DFT code, r²SCAN single point (16 atoms, 36 k-points): 13 s on 4 vCPUs (AMD EPYC).", "Our DFT code, HSE06 single point (16 atoms, 36 k-points): 59 s on 16 vCPUs (AMD EPYC).", "Our DFT code, r²SCAN single point with band energies (16 atoms, 64 k-points, bands at 4 k-points): 16 s on 4 vCPUs (AMD EPYC).", "Our DFT code, r²SCAN DFPT Γ-point phonons, permittivity and Born charges with their ground state (16 atoms, 54 k-points, further k-points of its own for the field's response): 54 s on 16 vCPUs (AMD EPYC).", "pydefect, finite-size charge corrections, 50 runs: 2 to 5 s each on 4 vCPUs, summing to 2.4 min.", "Its runs, timed or not, include those on the perfect crystal, and the semilocal search for the defect's structures."]}}